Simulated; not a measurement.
{"material": "amorphous Tb₀.₈Si₀.₂O₁.₆ on SiGe", "family": "amorphous insulators on silicon, germanium and other cubic channels", "design": {"channel": "SiGe", "host": "Tb", "guest": "Si", "share": 0.2, "nitrogen": 0}, "what": "one cell of amorphous Tb₀.₈Si₀.₂O₁.₆", "formula": "Tb32O64Si8", "method": "Quenched from the melt with the learned potential PET-MAD, which also gave the vibrations, and relaxed with its cell in r²SCAN (our DFT code). The gap with vibrations is from one snapshot, so its difference from the gap at rest is noisy. A gap is at Γ. It passes over one filled level for every 20 anions, and up to as many empty ones that are spread over fewer than ten atoms. The optical permittivity is from r²SCAN in VASP.", "check_against_measurements": {"summary": "This method failed its check, against internal photoemission from one group on 12 channels and photoemission from seven groups on silicon. Between channels, a change in the insulator's conduction edge over the channel's valence edge was 0.68 eV off (root mean square), where 0.5 was allowed and predicting no change gives 0.70. A change of insulator was 0.69 eV off for electrons, against 0.64, and 0.87 for holes, against 0.92. Without silica, both were about twice as far off as predicting no change. Against internal photoemission, the conduction edges of insulators other than silica lay 0.5 eV too low on silicon, on average, and 0.5 eV too high on germanium. Barriers for holes were 0.7 eV too high on average, and Al₂O₃'s and HfO₂'s on silicon 0.9 to 2.3 eV too high. Nine of the alloy channels weren't compared, SiGe among them. The channel's gap, which the barrier for electrons subtracts, is unchecked, as are the density, the permittivity and the bonds.", "properties": {}}, "known_limit": "Where our DFT code holds a lanthanide's 4f shell in the core, it uses pslibrary's PAW files with an added f projector. That projector was set by agreement with VASP, so a repeat in VASP isn't wholly independent.", "caveats": ["The learned potential treated Tb as Y. DFT has Tb with its 4f shell in the core, so the edges leave out any 4f levels.", "By our own rule, a cell is partly crystallised if its cations' strongest Bragg peak is over half a perfect crystal's. Glassy ones have 0.15 to 0.4 of it, and some lie between.", "The hybrid's gaps of these glasses can miss those of real films by about 2 eV either way. Silica's is 9.9 eV against a measured 8.9 (Afanas'ev and Stesmans, 2000)."], "quench_ps": 13.8, "partly_crystallised": false, "density_g_cm3": 6.903, "optical_permittivity_zz": 3.52, "gap_ev": {"r2scan": 4.241, "hse06": 5.228, "dielectric_dependent_pbe0": 6.27, "dielectric_dependent_pbe0_with_vibrations": 6.064}, "cations": {"Si": {"anions_around": 4.0, "median_bond_angstrom": 1.631}, "Tb": {"anions_around": 6.312, "median_bond_angstrom": 2.317}}, "largest_force_left_ev_angstrom": 0.019, "structure_from_learned_potential": {"lattice_angstrom": [[11.523, 0.0, 0.0], [0.0, 11.523, 0.0], [0.0, 0.0, 11.523]], "sites_fractional": [["Si", 0.1603, 0.5983, 0.3123], ["Tb", 0.7707, 0.4741, 0.7015], ["O", 0.0714, 0.1975, 0.6165], ["Tb", 0.7557, 0.3636, 0.1586], ["O", 0.4978, 0.2646, 0.834], ["O", 0.9224, 0.0527, 0.9299], ["O", 0.8573, 0.1153, 0.6135], ["Tb", 0.1491, 0.9, 0.8503], ["O", 0.1602, 0.9541, 0.0352], ["Tb", 0.9711, 0.9351, 0.0773], ["Si", 0.6829, 0.6078, 0.0141], ["O", 0.2527, 0.5216, 0.385], ["Tb", 0.6762, 0.7106, 0.5307], ["Tb", 0.6274, 0.9948, 0.4824], ["Si", 0.5469, 0.6717, 0.7915], ["Tb", 0.5373, 0.0937, 0.222], ["O", 0.7586, 0.5088, 0.5273], ["O", 0.5558, 0.1031, 0.6709], ["O", 0.3282, 0.2384, 0.025], ["O", 0.1757, 0.2855, 0.2123], ["O", 0.5459, 0.8528, 0.5687], ["Tb", 0.0685, 0.4355, 0.7479], ["Tb", 0.1251, 0.7237, 0.5965], ["O", 0.7404, 0.6667, 0.3569], ["Tb", 0.7431, 0.1031, 0.0099], ["O", 0.7893, 0.9741, 0.1407], ["O", 0.275, 0.9575, 0.3138], ["Tb", 0.3674, 0.5586, 0.5483], ["Tb", 0.6385, 0.9557, 0.7738], ["O", 0.0523, 0.0378, 0.2314], ["O", 0.777, 0.8575, 0.7004], ["O", 0.1464, 0.546, 0.1783], ["O", 0.0405, 0.85, 0.4774], ["O", 0.4615, 0.7147, 0.2151], ["Tb", 0.4371, 0.8873, 0.9779], ["O", 0.3038, 0.7514, 0.5215], ["Tb", 0.48, 0.3583, 0.0197], ["Tb", 0.3101, 0.18, 0.8379], ["O", 0.2031, 0.1326, 0.4515], ["O", 0.4077, 0.0241, 0.4889], ["O", 0.575, 0.651, 0.9294], ["O", 0.6086, 0.2257, 0.104], ["Tb", 0.181, 0.3768, 0.0233], ["Tb", 0.2363, 0.0923, 0.13], ["O", 0.4114, 0.0141, 0.1152], ["O", 0.3022, 0.1948, 0.6438], ["O", 0.2261, 0.7219, 0.2812], ["Tb", 0.33, 0.625, 0.125], ["O", 0.5125, 0.6433, 0.4463], ["O", 0.6827, 0.4193, 0.3204], ["O", 0.1971, 0.5461, 0.6619], ["O", 0.6461, 0.4722, 0.04], ["O", 0.5775, 0.9278, 0.3139], ["Tb", 0.8809, 0.7344, 0.8068], ["O", 0.3495, 0.983, 0.8373], ["Tb", 0.3673, 0.8865, 0.657], ["Tb", 0.7537, 0.8281, 0.2521], ["O", 0.9299, 0.5749, 0.7185], ["O", 0.7771, 0.8851, 0.453], ["O", 0.0913, 0.5302, 0.924], ["Tb", 0.5799, 0.5745, 0.2783], ["O", 0.7053, 0.1549, 0.8263], ["O", 0.6833, 0.6818, 0.1321], ["Tb", 0.2737, 0.6057, 0.8434], ["O", 0.6376, 0.3118, 0.6546], ["O", 0.6138, 0.1755, 0.4166], ["O", 0.1973, 0.3355, 0.838], ["O", 0.5075, 0.8078, 0.7912], ["O", 0.0141, 0.8308, 0.7126], ["Si", 0.3123, 0.0645, 0.3935], ["Tb", 0.0958, 0.8644, 0.3092], ["Tb", 0.9981, 0.2189, 0.2292], ["Tb", 0.4129, 0.8062, 0.3675], ["O", 0.4426, 0.5928, 0.738], ["O", 0.3124, 0.7376, 0.9782], ["O", 0.2405, 0.77, 0.7464], ["O", 0.0705, 0.211, 0.0208], ["O", 0.8872, 0.5032, 0.1717], ["O", 0.1288, 0.0936, 0.8343], ["O", 0.9939, 0.7882, 0.9504], ["O", 0.3397, 0.4892, 0.9854], ["O", 0.8072, 0.6151, 0.9476], ["Tb", 0.7443, 0.3139, 0.4665], ["Si", 0.9394, 0.2152, 0.6654], ["Si", 0.19, 0.1235, 0.5952], ["Tb", 0.9141, 0.9321, 0.5845], ["O", 0.9526, 0.7835, 0.1992], ["O", 0.0459, 0.615, 0.3903], ["O", 0.3789, 0.1666, 0.3178], ["O", 0.8976, 0.3433, 0.6273], ["O", 0.4147, 0.386, 0.4796], ["O", 0.4349, 0.4535, 0.1971], ["Tb", 0.9821, 0.6265, 0.0649], ["Si", 0.0209, 0.1509, 0.903], ["O", 0.8561, 0.2213, 0.1094], ["O", 0.8932, 0.3236, 0.3522], ["Si", 0.6034, 0.2146, 0.7538], ["Tb", 0.8745, 0.5312, 0.3587], ["Tb", 0.4648, 0.2227, 0.5383], ["Tb", 0.3208, 0.3602, 0.3109], ["O", 0.1949, 0.9896, 0.6321], ["O", 0.6164, 0.9604, 0.9532], ["O", 0.958, 0.2411, 0.8074], ["O", 0.666, 0.6402, 0.7209]]}, "structure_after_r2scan": {"lattice_angstrom": [[11.41, -0.264, 0.207], [-0.264, 11.301, -0.172], [0.207, -0.172, 11.829]], "sites_fractional": [["Si", 0.1858, 0.5912, 0.3182], ["Tb", 0.7784, 0.4921, 0.6962], ["O", 0.0406, 0.1515, 0.6164], ["Tb", 0.7547, 0.357, 0.1431], ["O", 0.4918, 0.2774, 0.8296], ["O", 0.911, 0.0518, 0.9342], ["O", 0.8219, 0.137, 0.5957], ["Tb", 0.1346, 0.9153, 0.8481], ["O", 0.1578, 0.9582, 0.0301], ["Tb", 0.9593, 0.9356, 0.0876], ["Si", 0.6937, 0.5849, 0.9777], ["O", 0.2466, 0.5169, 0.4134], ["Tb", 0.6908, 0.7276, 0.5282], ["Tb", 0.6498, 0.0096, 0.486], ["Si", 0.5468, 0.6714, 0.7872], ["Tb", 0.5433, 0.101, 0.2386], ["O", 0.7656, 0.5159, 0.5187], ["O", 0.5478, 0.1201, 0.6626], ["O", 0.3112, 0.2299, 0.015], ["O", 0.1753, 0.2657, 0.2058], ["O", 0.555, 0.8735, 0.5787], ["Tb", 0.06, 0.4464, 0.7662], ["Tb", 0.1127, 0.7189, 0.6161], ["O", 0.7353, 0.6604, 0.3465], ["Tb", 0.729, 0.0877, 0.0084], ["O", 0.766, 0.9499, 0.1289], ["O", 0.2754, 0.9505, 0.3105], ["Tb", 0.3625, 0.5604, 0.5653], ["Tb", 0.6296, 0.9643, 0.7578], ["O", 0.0485, 0.0268, 0.2376], ["O", 0.7785, 0.8775, 0.6874], ["O", 0.2037, 0.511, 0.2014], ["O", 0.0455, 0.8401, 0.4832], ["O", 0.5158, 0.6986, 0.2379], ["Tb", 0.4257, 0.9043, 0.9685], ["O", 0.3031, 0.7487, 0.5354], ["Tb", 0.4771, 0.3437, 0.0178], ["Tb", 0.3006, 0.1947, 0.8278], ["O", 0.1861, 0.1101, 0.4561], ["O", 0.3969, 0.02, 0.4902], ["O", 0.584, 0.6434, 0.9168], ["O", 0.6007, 0.2184, 0.0991], ["Tb", 0.1747, 0.3804, 0.0335], ["Tb", 0.241, 0.0838, 0.1393], ["O", 0.4208, 0.0169, 0.124], ["O", 0.2811, 0.2175, 0.6305], ["O", 0.2621, 0.7137, 0.2865], ["Tb", 0.3718, 0.6197, 0.1319], ["O", 0.5146, 0.6555, 0.4725], ["O", 0.7084, 0.4067, 0.3135], ["O", 0.1954, 0.5464, 0.6766], ["O", 0.6496, 0.4542, 0.0168], ["O", 0.5778, 0.932, 0.3259], ["Tb", 0.8667, 0.7555, 0.7991], ["O", 0.349, 0.998, 0.8326], ["Tb", 0.365, 0.8902, 0.6619], ["Tb", 0.7002, 0.7991, 0.2258], ["O", 0.9474, 0.6073, 0.6986], ["O", 0.7897, 0.8915, 0.4554], ["O", 0.0912, 0.5433, 0.9363], ["Tb", 0.5684, 0.5312, 0.3355], ["O", 0.6888, 0.1582, 0.8272], ["O", 0.7436, 0.6684, 0.0792], ["Tb", 0.2766, 0.6052, 0.8599], ["O", 0.6515, 0.3286, 0.6643], ["O", 0.6147, 0.1852, 0.4166], ["O", 0.1976, 0.3566, 0.8424], ["O", 0.498, 0.8039, 0.7895], ["O", 0.0079, 0.8523, 0.7133], ["Si", 0.3047, 0.0568, 0.3978], ["Tb", 0.0946, 0.8415, 0.3106], ["Tb", 0.9902, 0.2141, 0.2413], ["Tb", 0.4223, 0.8047, 0.383], ["O", 0.4425, 0.582, 0.7425], ["O", 0.3357, 0.7325, 0.9959], ["O", 0.2324, 0.7726, 0.7633], ["O", 0.0248, 0.2475, 0.0114], ["O", 0.9095, 0.4808, 0.1609], ["O", 0.1176, 0.1124, 0.8422], ["O", 0.9744, 0.7986, 0.943], ["O", 0.3489, 0.4854, 0.9939], ["O", 0.8073, 0.572, 0.8894], ["Tb", 0.7625, 0.3168, 0.4731], ["Si", 0.9212, 0.2179, 0.6624], ["Si", 0.1796, 0.1187, 0.596], ["Tb", 0.9287, 0.9507, 0.5781], ["O", 0.9645, 0.7711, 0.1854], ["O", 0.0577, 0.6282, 0.3598], ["O", 0.3744, 0.171, 0.3353], ["O", 0.9131, 0.3554, 0.6323], ["O", 0.443, 0.4042, 0.4597], ["O", 0.4477, 0.438, 0.204], ["Tb", 0.9519, 0.6327, 0.048], ["Si", 0.0006, 0.1628, 0.9021], ["O", 0.8311, 0.1903, 0.1503], ["O", 0.923, 0.3339, 0.3746], ["Si", 0.6003, 0.2268, 0.7517], ["Tb", 0.8819, 0.5346, 0.3413], ["Tb", 0.4611, 0.23, 0.5288], ["Tb", 0.3072, 0.3624, 0.309], ["O", 0.1986, 0.9934, 0.6491], ["O", 0.6138, 0.9464, 0.9368], ["O", 0.9383, 0.237, 0.8005], ["O", 0.6682, 0.6556, 0.7111]]}, "run_times": ["r²SCAN and HSE06 on the channel's crystal in our DFT code (8 atoms): 40 s on 16 vCPUs (AMD EPYC).", "melt, quench and vibrations of the glass with PET-MAD, 6 runs (104 atoms): 1,886 to 2,023 s each on 4 vCPUs (AMD EPYC).", "r²SCAN relaxation of the glass in our DFT code, 6 runs (104 atoms): 145 to 637 s each on 16 vCPUs (AMD EPYC, Intel Xeon).", "levels of the glass in our DFT code, once with HSE06 and twice with dielectric-dependent PBE0, 6 runs (104 atoms): 287 to 531 s each on 16 vCPUs (Intel Xeon).", "melt and quench of the insulator on the channel with PET-MAD, 10 runs (221 atoms): 1,000 to 1,328 s each on 16 vCPUs (AMD EPYC).", "r²SCAN relaxation of the stack in our DFT code, 10 runs (221 atoms): 140 to 437 s each on 16 vCPUs (AMD EPYC, Intel Xeon)."]}